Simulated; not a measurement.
{"formula": "La3Rh8Bi", "space_group": "R3m", "property": "plasma frequency and Fermi velocity", "method": {"name": "r²SCAN", "program": "The DFT code and BoltzTraP2 26.3.1", "known_error": "In our tests on 28 metals, its plasma frequencies missed the measured ones by 13% in the median and were mostly too high, most of all in the magnets Fe and FeSn, at 1.7 and 2.6 times the measured."}, "notes": ["BoltzTraP2 interpolated the bands from 290 irreducible k-points. The sums over the Fermi surface are at 300 K, without spin–orbit coupling. The plasma frequency is Drude's, unscreened. All electrons are taken to have one mean free path λ, which isn't calculated. Correlations that make electrons heavier are left out."], "values": {"plasma_frequency_eV": 2.89, "rms_fermi_velocity_1e5_m_per_s": 3.36, "resistivity_times_mean_free_path_1e-16_ohm_m2": 20.5, "lowest_plasma_frequency_eV": 2.73, "highest_plasma_frequency_eV": 2.97, "resistivity_times_mean_free_path_along_best_axis_1e-16_ohm_m2": 19.5, "resistivity_times_mean_free_path_along_worst_axis_1e-16_ohm_m2": 22.7}, "structure": {"cell": {"a": 5.405, "c": 26.404}, "sites": [["La", "3a", 0, 0, 0], ["La", "3a", 0, 0, 0.1262], ["La", "3a", 0, 0, 0.5058], ["Rh", "3a", 0, 0, 0.3133], ["Rh", "3a", 0, 0, 0.8139], ["Rh", "9b", 0.1671, 0.8329, 0.3965], ["Rh", "9b", 0.167, 0.833, 0.8982], ["Bi", "3a", 0, 0, 0.6305]], "relaxed_in": "r²SCAN", "starting_structure": "a calculated one from the Alexandria database"}, "ground_state": {"method": "r²SCAN", "program": "dft", "energy_above_hull_meV_per_atom": 51, "magnetic_order": "none"}, "notes_on_the_results": {"notes": ["The plasma frequency is 2.97 eV in the ab plane and 2.73 along c, with a root mean square of 2.89. On their own k-mesh, these sums have 0.53 states per eV and atom at the Fermi level.", "The resistivity times λ is 19.5 × 10⁻¹⁶ Ω m² in the ab plane and 22.7 along c, with a harmonic mean of 20.5."]}, "run_times": {"this_property": ["r²SCAN single point with band energies (12 atoms, 242 k-points, bands at 48 k-points): 47 s on 4 vCPUs (AMD EPYC).", "r²SCAN single point with band energies, 4 runs (12 atoms, 242 k-points): from 19 s (bands at 98 k-points) to 47 s (bands at 320 k-points) on 16 vCPUs (AMD EPYC), summing to 2.4 min.", "BoltzTraP2, band interpolation and Boltzmann transport, 3 runs (12 atoms, 8 bands): from 3 s (48 irreducible k-points) to 3 s (290 irreducible k-points) on 4 vCPUs (AMD EPYC), summing to 9 s.", "Together these used 42 vCPU-minutes."]}}